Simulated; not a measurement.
{"formula": "C8H8Cl2CuN4O8", "space_group": "C2/c", "property": "effective masses", "method": {"name": "r²SCAN+rVV10 without spin–orbit coupling or phonons, as the bare bands' conductivity masses, averaged over each edge's carriers at 300 K", "program": "The DFT code and BoltzTraP2 26.3.1"}, "notes": ["The layers lie in the bc plane.", "A carrier's mass is the harmonic mean over directions.", "The distance to the next band is the least at one k-point, among the states within 0.1 eV of the edge.", "The moments are held in their order, which a real crystal may have lost at 300 K. Another order, even of nearly the same energy, can halve or double a heavy mass.", "Values are capped at 50 mₑ. A heavier mass is only rough, and the interpolation's noise can make it far too light.", "The calculated cell is nearly 2 copies of a smaller one. That folds the bands, so the next band can be the same one, brought from another wavevector.", "The remaining notes are on the crystal's structure and ground state.", "Without a U, the gap in r²SCAN+rVV10 of a compound with moments on an open d shell can be several times too narrow.", "r²SCAN+rVV10 can choose the wrong magnetic order, or give one to a crystal that really has none."], "caution": "Some of these results are doubtful; see the notes after them.", "values": {"electron_mass_mₑ": 45, "electron_masses_by_direction_mₑ": {"along b": 16, "along c": "over 50", "normal to the bc plane": "over 50"}, "electron_mass_within_layers_mₑ": 30, "electron_density_of_states_mass_mₑ": 16, "effective_density_of_conduction_states_at_300_K_per_cm3": 1.6e+21, "distance_to_the_next_conduction_band_of_its_spin_eV": 0.77, "hole_mass_mₑ": 9.2, "hole_masses_by_direction_mₑ": {"along c": 3.6, "along b": 21, "normal to the bc plane": "over 50"}, "hole_mass_within_layers_mₑ": 6.1, "hole_density_of_states_mass_mₑ": 10, "effective_density_of_valence_states_at_300_K_per_cm3": 8.2e+20, "distance_to_the_next_valence_band_of_its_spin_eV": 0.21}, "structure": {"cell": {"a": 13.728, "b": 9.62, "c": 9.766, "beta": 97.97}, "sites": [["Cu", "4e", 0, 0.2501, 0.25], ["C", "8f", 0.0728, 0.0117, 0.4225], ["C", "8f", 0.0764, 0.0858, 0.0276], ["C", "8f", 0.0773, 0.4803, 0.4324], ["C", "8f", 0.0793, 0.4209, 0.0361], ["O", "8f", 0.1571, 0.2274, 0.615], ["O", "8f", 0.1735, 0.2601, 0.2942], ["O", "8f", 0.2061, 0.2452, 0.8567], ["O", "8f", 0.2258, 0.4377, 0.7127], ["N", "8f", 0.0021, 0.4009, 0.1033], ["N", "8f", 0.0036, 0.0981, 0.1045], ["H", "8f", 0.1328, 0.0199, 0.3618], ["H", "8f", 0.1397, 0.1528, 0.0489], ["H", "8f", 0.1403, 0.4646, 0.3791], ["H", "8f", 0.1452, 0.3612, 0.0661], ["Cl", "8f", 0.2272, 0.2873, 0.7216]], "relaxed_in": "r²SCAN+rVV10", "starting_structure": "a measured one, of the deuterated compound, from the Crystallography Open Database"}, "ground_state": {"method": "r²SCAN+rVV10", "program": "dft", "energy_above_hull_meV_per_atom": 748, "magnetic_order": "antiferromagnetic"}, "notes_on_the_results": {"notes": ["Electrons: 16.2 mₑ along b, 170 along c and 43000 normal to the bc plane, with a harmonic mean of 44.6. Within the layers the mass runs from 16.2 mₑ along b to 170 along c, with a harmonic mean of 29.7, or 24.5 with the heavier counted as 50. Their density-of-states mass, with all bands and valleys, is 16.0 mₑ. At the edge's own wavevector, the next band of its spin lies 0.96 eV higher. Among the states within 0.1 eV of the edge, that vertical distance falls to about 0.77 eV.", "Holes: 3.59 mₑ along c, 21.1 along b and 5200 normal to the bc plane, with a harmonic mean of 9.20. Within the layers the mass runs from 3.59 mₑ along c to 21.1 along b, with a harmonic mean of 6.14. Their density-of-states mass, with all bands and valleys, is 10.3 mₑ. At the edge's own wavevector, the next band of its spin lies 0.32 eV lower. Among the states within 0.1 eV of the edge, that vertical distance falls to about 0.21 eV.", "The gap of these bands, 1.69 eV, is well under HSE06's, 3.88, but HSE06 can overstate the gaps of such compounds, so either may be the nearer."], "on_the_method": {"known_error": "We have no test on magnets or on bands as narrow as its electrons' and holes', whose masses depend strongly on the functional, and whose real carriers often hop as small polarons."}}, "run_times": {"this_property": ["r²SCAN+rVV10 single point with band energies, 6 runs (62 atoms, 72 k-points, spin-polarised): from 69 s (bands at 1 k-point) to 8.9 min (bands at 320 k-points) on 16 vCPUs (AMD EPYC), summing to 29 min.", "BoltzTraP2, band interpolation and Boltzmann transport (62 atoms, 6 bands, 293 irreducible k-points): 3 s on 4 vCPUs (AMD EPYC).", "Together these used 7.7 vCPU-hours."]}}